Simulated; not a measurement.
{"formula": "Mg3Pt12Al", "space_group": "P4/mmm", "property": "electric field gradients and quadrupole couplings", "method": {"name": "r²SCAN", "program": "dft", "known_error": "These runs use's own PAW data, which differ from the ground state's."}, "notes": ["The gradients are for atoms at rest. Vzz is the tensor's principal value of largest size. A coupling is the size of eQVzz/h, for the isotope's tabulated quadrupole moment Q (Stone, IAEA, INDC(NDS)-0833, 2021). A site's number counts its element's sites in the structure's order.", "Spin–orbit coupling is left out, which can move the gradients at and beside Pt. In our tests it moved some heavy elements' by next to nothing, and Bi's in Bi₂Se₃ by over half."], "caution": "Some of these results are doubtful; see the notes after them.", "structure": {"cell": {"a": 3.919, "c": 15.668}, "sites": [["Mg", "1a", 0, 0, 0], ["Mg", "2g", 0, 0, 0.2515], ["Pt", "1c", 0.5, 0.5, 0], ["Pt", "1d", 0.5, 0.5, 0.5], ["Pt", "2h", 0.5, 0.5, 0.2518], ["Pt", "4i", 0, 0.5, 0.1257], ["Pt", "4i", 0, 0.5, 0.3783], ["Al", "1b", 0, 0, 0.5]], "relaxed_in": "r²SCAN", "starting_structure": "a calculated one from the Alexandria database"}, "values": {"sites": {"Mg1": {"Vzz_1e21_V_per_m2": 0.04, "asymmetry": 0.0, "isotope": "25Mg", "quadrupole_coupling_size_MHz": 0.199, "highest_NQR_line_MHz": 0.06}, "Mg2": {"Vzz_1e21_V_per_m2": 0.11, "asymmetry": 0.0, "isotope": "25Mg", "quadrupole_coupling_size_MHz": 0.523, "highest_NQR_line_MHz": 0.157}, "Pt1": {"Vzz_1e21_V_per_m2": -7.21, "asymmetry": 0.0, "Vzz_axis": "along c"}, "Pt2": {"Vzz_1e21_V_per_m2": -8.07, "asymmetry": 0.0, "Vzz_axis": "along c"}, "Pt3": {"Vzz_1e21_V_per_m2": -7.45, "asymmetry": 0.0, "Vzz_axis": "along c"}, "Pt4": {"Vzz_1e21_V_per_m2": -7.0, "asymmetry": 0.18, "Vzz_axis": "at right angles to c"}, "Pt5": {"Vzz_1e21_V_per_m2": -8.01, "asymmetry": 0.01, "Vzz_axis": "at right angles to c"}, "Al": {"Vzz_1e21_V_per_m2": -0.26, "asymmetry": 0.0, "isotope": "27Al", "quadrupole_coupling_size_MHz": 0.912, "highest_NQR_line_MHz": 0.274}}}, "ground_state": {"method": "r²SCAN", "program": "dft", "energy_above_hull_meV_per_atom": 4, "magnetic_order": "none"}, "notes_on_the_results": {"notes": ["By Löwdin's projections in the DFT code, Pt2's d orbitals hold 8.95 electrons, and dxy + dx²−y² − (dxz + dyz)/2 − dz² is +0.05, with z along the axis of Vzz; Pt3's d orbitals hold 9.09 electrons, and dxy + dx²−y² − (dxz + dyz)/2 − dz² is +0.15, with z along the axis of Vzz; Pt5's d orbitals hold 9.02 electrons, and dxy + dx²−y² − (dxz + dyz)/2 − dz² is +0.10, with z along the axis of Vzz. These counts move charge from anions to cations, so they compare only between sites with like neighbours, and to about 0.03 electron. A positive imbalance makes Vzz more positive, but uneven p orbitals, which aren't counted, often outweigh it.", "The gradient at Pt1, Pt2, Pt3, Pt4 and Pt5 is what is left of large parts that cancel.", "At Mg1, Mg2 and Al, a coarser mesh of k-points may change the gradient by up to a quarter, or by 0.04 × 10²¹ V/m² where it is small.", "We haven't compared a gradient at Pt1, Pt2, Pt3, Pt4 and Pt5 with measurement, so the known error doesn't cover it."]}, "run_times": {"this_property": ["r²SCAN single point with electric field gradients (16 atoms, 768 k-points): 55 s on 4 vCPUs (Intel Xeon).", "r²SCAN single point with electric field gradients on a coarser k-mesh as a check (16 atoms, 392 k-points): 72 s on 4 vCPUs (Intel Xeon).", "r²SCAN single point (16 atoms, 864 k-points): 22 s on 16 vCPUs (AMD EPYC).", "Together these used 14 vCPU-minutes."]}}